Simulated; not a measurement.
{"formula": "Y2IrPd3Ge4", "space_group": "P-4m2", "property": "relaxed structure and formation energy", "method": {"name": "r²SCAN", "program": "dft", "known_error": "On alloys and other crystals with few anions or none in our tests, it missed measured formation enthalpies by 0.05 eV per atom and volumes by 1.5% on average. Its competing phases and elements may have used any of our builds. Put on one zero, their energies agreed within 0.13 meV per atom in nine of ten, but about one magnetic run in fifty ended in another state."}, "notes": ["A learned potential took the relaxation's first steps, and DFT finished it. No distortion of lower symmetry was looked for, except any that an order of spins or orbitals brings, so the crystal may be unstable against one.", "The values with spin–orbit coupling rest on a further run, with no atom moved. All the others leave it out.", "The hull is built from a list of measured and predicted phases of these elements, in the same method. Most of those were relaxed by a learned potential and then loosely by DFT, which in a few left the potential's cell as it was.", "In our tests the cohesive energies of 22 transition metals missed by 0.4 eV per atom on average, and a compound carries its elements' errors in proportion.", "The states at the Fermi level are averaged over about 0.1 eV.", "A label such as Pd1 counts that element's sites, in the structure's order."], "values": {"formation_energy_eV_per_atom": -0.794, "energy_above_hull_meV_per_atom": 46, "cohesive_energy_eV_per_atom": 5.11, "band_gap_eV": 0.0, "states_at_fermi_level_per_eV_per_atom": 0.49, "unenhanced_sommerfeld_coefficient_mJ_per_K2_per_mol_of_atoms": 1.15, "density_g_per_cm3": 9.02, "volume_Å3_per_atom": 18.03, "magnetic_order": "none", "formation_energy_with_spin_orbit_eV_per_atom": -0.791, "band_gap_with_spin_orbit_eV": 0.0, "states_at_fermi_level_with_spin_orbit_per_eV_per_atom": 0.48, "dimensions_of_bonding": 3, "is_polar": false, "nearest_neighbours_Å": {"Pd–Ge": 2.42, "Ir–Ge": 2.5, "Y–Ge": 3.14}, "neighbours": {"Y": "8 Ge (4 at 3.14 and 4 at 3.41 Å), 6 Pd (4 at 3.16 and 2 at 3.32 Å) and 2 Ir at 3.32 Å [1 more Ge at 4.03 Å]", "Ir": "4 Ge at 2.50 Å, 4 Pd at 2.91 Å and 4 Y at 3.32 Å", "Pd1": "4 Ge at 2.50 Å, 4 Ir at 2.91 Å and 4 Y at 3.32 Å", "Pd2": "5 Ge (1 at 2.42 and 4 at 2.54 Å) and 4 Y at 3.16 Å", "Ge1 and Ge2": "4 Pd at 2.54 Å, 4 Ge at 2.91 Å and 4 Y at 3.41 Å [distorted cuboctahedron]", "Ge3": "3 Pd (1 at 2.42 and 2 at 2.50 Å), 2 Ir at 2.50 Å and 4 Y at 3.14 Å"}, "lowest_mixture_of_other_formulas": [{"formula": "YPd2Ge2", "space_group": "I4/mmm", "share_of_atoms": 0.542, "formation_energy_eV_per_atom": -0.837, "structure_is_by_analogy": true}, {"formula": "YIrGe2", "space_group": "Immm", "share_of_atoms": 0.167, "formation_energy_eV_per_atom": -0.875, "structure_is_from": "the Materials Project"}, {"formula": "YPd5Ge3", "space_group": "Pnma", "share_of_atoms": 0.15, "formation_energy_eV_per_atom": -0.719, "structure_is_by_analogy": true}, {"formula": "Y4Ir7Ge6", "space_group": "Im-3m", "share_of_atoms": 0.142, "formation_energy_eV_per_atom": -0.942, "structure_is_by_analogy": true}], "energy_above_that_mixture_meV_per_atom": 46}, "structure": {"cell": {"a": 4.113, "c": 10.659}, "sites": [["Y", "2g", 0, 0.5, 0.2449], ["Ir", "1a", 0, 0, 0], ["Pd", "1b", 0.5, 0.5, 0], ["Pd", "2g", 0, 0.5, 0.6393], ["Ge", "1c", 0.5, 0.5, 0.5], ["Ge", "1d", 0, 0, 0.5], ["Ge", "2g", 0, 0.5, 0.8664]], "relaxed_in": "r²SCAN", "before_relaxation": {"source": "a calculated one from the Alexandria database", "space_group": "P-4m2", "cell": {"a": 4.125, "c": 10.842}, "sites": [["Y", "2g", 0, 0.5, 0.2436], ["Ir", "1a", 0, 0, 0], ["Pd", "1b", 0.5, 0.5, 0], ["Pd", "2g", 0, 0.5, 0.6419], ["Ge", "1c", 0.5, 0.5, 0.5], ["Ge", "1d", 0, 0, 0.5], ["Ge", "2g", 0, 0.5, 0.866]]}}, "notes_on_the_results": {"notes": ["The formation energy is relative to hcp Y (ferromagnetic in r²SCAN, unlike the real metal; the moments lower that metal by about 40 meV per Y atom), fcc Ir, fcc Pd (ferromagnetic in r²SCAN, unlike the real metal; the moments lower that metal by about 10 meV per Pd atom) and diamond Ge.", "Another structure of this formula, one built by analogy with a form of La₂IrPd₃Ge₄, in space group P4mm, lies 18 meV per atom below the crystal. That structure has a formation energy of −0.812 eV per atom and 18.2 Å³ per atom, and is listed with 10 atoms in its primitive cell. On its own mesh of k-points, that structure's gap is zero in r²SCAN.", "No lower state came from starting with parallel or opposed spins."]}, "run_times": {"relaxation_and_ground_state": ["The learned potential PET-MAD, first guess at the structure, which DFT may not use (10 atoms): 10 s on 4 vCPUs (AMD EPYC).", "r²SCAN single point, 8 runs (10 atoms): from 22 s (200 k-points, light settings) to 47 s (196 k-points, spin-polarised, light settings) on 4 vCPUs (Intel Xeon), summing to 4.3 min.", "r²SCAN single point, 3 runs (20 atoms, spin-polarised, light settings): from 20 s (128 k-points) to 26 s (98 k-points) on 16 vCPUs, summing to 70 s.", "r²SCAN relaxation (10 atoms, 200 k-points, 5 steps): 55 s on 4 vCPUs (Intel Xeon).", "r²SCAN single point with band energies (10 atoms, 256 k-points, bands at 126 k-points): 18 s on 16 vCPUs (Intel Xeon).", "r²SCAN single point with density of states (10 atoms, 147 k-points, 1,176-point k-mesh for the density of states): 56 s on 4 vCPUs (Intel Xeon).", "r²SCAN+SOC single point with density of states (10 atoms, 147 k-points, 1,176-point k-mesh for the density of states): 22 s on 16 vCPUs (AMD EPYC).", "Together these used 55 vCPU-minutes."]}}